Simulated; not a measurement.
{"property": "capture of carriers at a defect's level", "host": "monoclinic HfO₂", "formula": "HfO2", "space_group": "P2_1/c", "defect": "S on a site of O next to a vacancy of O", "symbol": "S_O–v_O", "level": "(0/-1)", "lies_on": "site 2 of O's 2 kinds (3 Hf at a mean 2.08 Å in the crystal) and site 2 of O's 2 kinds (3 Hf at a mean 2.08 Å in the crystal)", "series": ["Capture at the levels of S_O–v_O in monoclinic HfO₂", "Capture at the (0/-1) level of S_O in monoclinic HfO₂, alone and with a neighbouring defect", "Capture at the (0/-1) level of v_O in monoclinic HfO₂, alone and with a neighbouring defect"], "method": "Every value is calculated by DFT, and not measured, in our plane-wave PAW DFT code. Each is under its method's name: the screened hybrid HSE06; DD-r²SCAN, which is r²SCAN with a share of 1/ε∞ = 0.22 of unscreened exact exchange; the middle-range hybrid HISS; or plain r²SCAN, whose gap is too narrow. The cell has 144 sites, on r²SCAN's lattice, with one mean-value k-point and smooth cutoffs centred on 510 eV (HSE06 and HISS) and 540 eV (DD-r²SCAN and r²SCAN). Each charge's start came from a search of many sites, shapes and spins in r²SCAN and HSE06, on an earlier build. HSE06 relaxed those starts. To find two states that a downhill path joins, one charge's structure is then given the other charge and relaxed. Each method relaxed both states at those spins, and followed each along the line through the minima, with closed shells kept unpolarised. Lower electronic states were searched for at both minima's structures, and not at the other points. The points take a looser SCF tolerance than the default, which moved a test's energy by under 0.2 meV. Where the carrier leaves its orbital on the defect, the difference of the two curves is extended as a straight line. Levels have Kumagai and Oba's correction (Phys. Rev. B 89, 195205), and count from that method's own band edges. The ions beyond the cell are added, as a second vibration that a point charge displaces, to the relaxation energies, Huang–Rhys factors, light, barriers and cross-sections. Cross-sections follow Alkauskas, Yan and Van de Walle (Phys. Rev. B 90, 075202), on each method's anharmonic curves. All take HSE06's electron–phonon coupling with the bands within 26 meV of the edge, uncorrected for the cell's charge, and a point charge's Sommerfeld factor at HSE06's harmonic mean mass. That analysis is by our own code. There is no spin–orbit coupling, dispersion term, vibrational entropy or narrowing of the gap by vibrations.", "lab_check": {"result": "This kind missed most of the marks that were set before it was compared with measurements. Only its levels passed. The figures are HSE06's, mostly for Si, Ge and GaN, and no gate oxide or silicon nitride was checked.", "levels": "Passed in HSE06 and DD-r²SCAN, and missed in the other two. 55 of 57 were found, and missed by 0.13 eV on average (10% of the gap), and by up to 0.67. DD-r²SCAN's missed by 0.13, HISS's by 0.18 and r²SCAN's by 0.28. Differences within a host missed by 0.14 eV, which is 90% of their mean size, though those over 0.2 eV had the right sign in 93% of pairs. The only three in oxides (Ga₂O₃ and ZnO) were all about 0.4 eV too shallow (34 to 71% of their depth). HSE06's gaps of GaN and AlN are 8% too narrow, and the other hybrids' 5 to 16% too wide. Oxides' gaps may be further off.", "relaxation_energies": "Missed. 20 were too large by 0.17 eV on average (53% of the measured mean), as an offset and not a factor, and the other hybrids' were larger still. In GaN about 0.07 eV of that comes from how the measured ones are defined. Changes within a host were good to 28%, and those over 0.1 eV had the right sign in 96% of pairs. Ten phonon energies were 37% too low, largely as they leave out the ions beyond the cell.", "light": "Missed. All 16 energies were too low, by 0.45 eV on average (17%; DD-r²SCAN's missed by 12% and HISS's by 11%) and by up to 1.3 in ZnO, though changes over 0.2 eV within a host all had the right sign. Ten widths in GaN were within 11% on average, but their order was unreliable.", "cross_sections": "Missed badly. 30 of 44 got a value. The 16 that release under three times their relaxation energy were off by a median factor of 10, and by up to 10⁵. The other 14 were off by a median factor of about 6,000, and by up to 10¹⁰ or more, nearly all too low, as were all 7 at attractive centres.", "barriers": "Missed. The cross-sections' own had a value for only 11, which missed by 0.02 eV on average, or as much as their size. Of the 16 classical barriers on the curves, 8 were under 0.1 eV, and the rest were 0.12 to 2.3 eV. So a high barrier or a small cross-section here doesn't show that the real capture is slow."}, "known_error": "A random sample, of 69 levels of 25 defects, was repeated in HSE06 in a cell about twice as large, at one k-point. In gaps over 2 eV the levels moved by 0.3% of the gap on average, the relaxation energies by 1.5% of their mean and the barriers by 5% of theirs. In narrower gaps those were 1.3%, 7% and 27%, the last mostly in a few cases. Cross-sections typically moved under twofold, but at worst by over 10⁵ (in Ge). By the later, fuller set of those repeats, about one in nine distances between the minima, and one in seven Huang–Rhys factors, moved by 10% or more. Searching 26 crossings in all coordinates changed their barriers by about 20% of their mean, and lowered 5 by over 0.1 eV. In a small cell, VASP's HSE06 repeated 172 sums of the two relaxation energies to 0.3% of their mean in the wider gaps, and to 0.5% in the narrower. In one more it ended in another electronic state, and was 55% higher. A barrier that rests on an extended curve is rough. Searching 61 defects again, with three times the random moves, found a lower state at 7 of their 183 stable charges (4%).", "definitions": "Q is the mass-weighted distance along the straight line from the higher charge's minimum (x = 0) to the lower's (x = 1). A charge's relaxation energy is its energy at the other's structure above its own minimum. Its phonon energy is from the cell's curvature along Q about that minimum, and its Huang–Rhys factor counts the phonons in its relaxation. A barrier on the curves is the least classical energy at which the two states meet, with the carrier at its band's edge. Tunnelling or a crossing off the line can make a real activation energy far lower, and a repulsive centre's field adds to it. Marcus's is (released − λ)²/4λ, for the mean relaxation energy λ, where the two are within twofold. A capture is inverted if it releases more than the final charge's relaxation energy. Light's energies are vertical ones, between the level and that band's edge. They're given where they lie in the gap and both charges keep the carrier on the defect, and don't show that it glows. A width is at half height, for a Gaussian. It takes one vibration along the line for all those in the cell, and so is narrower than they would give wherever soft and stiff ones both take part. A cross-section is for direct capture by many phonons alone, into one final structure, and is the coefficient over √(3kT/m), with the density-of-states mass. It leaves out capture through excited or hydrogen-like states, other vibrations, Auger capture and light, so a real one can be far larger. The carrier is taken to be in its band, though many oxides trap holes by themselves. A host's atom between the sites, with an empty site beside it, has sometimes just swung aside by about 1 Å, with its bonds whole. A small v is a vacancy.", "notes_with_values_in_HSE06_unless_they_name_another_method": ["In this host HSE06 traps a hole with no defect, about 0.11 eV from its band's edge. So a defect binds one only by as much as its level is deeper than that.", "Some of these results are doubtful; see the notes after them."], "band_gap_eV": {"HSE06": 5.72, "DD-r²SCAN": 6.58, "HISS": 6.58, "r²SCAN": 4.59}, "level_above_valence_band_eV": {"HSE06": 5.34, "DD-r²SCAN": 5.83, "HISS": 6.06, "r²SCAN": 4.51}, "distance_between_the_minima_u½Å": {"HSE06": 2.85, "DD-r²SCAN": 2.98, "HISS": 2.95, "r²SCAN": 2.75}, "longest_move_of_an_atom_Å": {"HSE06": 0.16, "DD-r²SCAN": 0.17, "HISS": 0.17, "r²SCAN": 0.15}, "part_of_each_relaxation_energy_from_ions_beyond_the_cell_eV": 0.28, "states": [{"charge": 0, "net_spin_μB": 0, "structure_in_HSE06": "One S lies 0.85 Å from a 3-fold site of O, with 5 Hf at 2.36 to 3.15 Å and 7 O at 2.72 to 3.05 Å. A 3-fold site of O is empty, 2.26 Å from the S. Only an atom's twelve nearest neighbours are counted, and others may be as near as the last.", "relaxation_energy_eV": {"HSE06": 0.87, "DD-r²SCAN": 0.94, "HISS": 0.95, "r²SCAN": 0.8}, "phonon_energy_meV": {"HSE06": 24, "DD-r²SCAN": 25, "HISS": 25, "r²SCAN": 24}, "Huang_Rhys_factor": {"HSE06": 27.0, "DD-r²SCAN": 30.0, "HISS": 30.0, "r²SCAN": 25.0}}, {"charge": -1, "net_spin_μB": 1, "structure_in_HSE06": "One S lies 0.79 Å from a 3-fold site of O, with 4 Hf at 2.37 to 3.01 Å and 7 O at 2.72 to 3.03 Å. A 3-fold site of O is empty, 2.31 Å from the S.", "relaxation_is_a_rough_one_from_an_extended_curve_in": "HSE06, DD-r²SCAN and r²SCAN", "relaxation_energy_eV": {"HSE06": 0.77, "DD-r²SCAN": 0.85, "HISS": 0.84, "r²SCAN": 0.68}, "phonon_energy_meV": {"HSE06": 24, "DD-r²SCAN": 24, "HISS": 25, "r²SCAN": 22}, "Huang_Rhys_factor": {"HSE06": 24.0, "DD-r²SCAN": 27.0, "HISS": 26.0, "r²SCAN": 21.0}}], "electron_capture": {"reaction": "S_O–v_O(0) + e⁻ → S_O–v_O(-1)", "centre": "neutral", "energy_released_eV": {"HSE06": 0.38, "DD-r²SCAN": 0.75, "HISS": 0.51, "r²SCAN": 0.08}, "barrier_rests_on_an_extended_curve_in": "DD-r²SCAN and r²SCAN", "barrier_on_the_curves_eV": {"HSE06": 0.06, "DD-r²SCAN": 0.0, "HISS": 0.04}, "Marcus's_barrier_eV": {"HSE06": 0.06, "DD-r²SCAN": 0.01, "HISS": 0.04, "r²SCAN": 0.15}, "absorbed_light_that_frees_the_carrier_eV": {"HSE06": 1.24, "DD-r²SCAN": 1.69, "HISS": 1.46, "r²SCAN": 0.88}, "doubts_on_the_cross_section": "A value over 2.7e-14 cm² passes what s-wave scattering allows at 300 K, so it only shows that the capture is very fast.", "direct_multiphonon_cross_section_at_300_K_cm²": {"HSE06": 5.4e-15, "DD-r²SCAN": 4e-14, "HISS": 1.1e-14, "r²SCAN": 1.4e-16}, "its_range_among_the_hybrids_in_decades": 0.9, "in_HSE06": {"coupling_eV_per_u½Å": 0.041, "coupling_taken_at": "S_O–v_O(-1)", "Sommerfeld_factor_at_300_K": 1.0, "coefficient_at_300_K_cm³_per_s": 5.1e-08, "cross_section_cm²": {"150 K": 5e-15, "450 K": 5.7e-15}, "its_activation_energy_near_300_K_eV": 0.0}}, "hole_capture": {"reaction": "S_O–v_O(-1) + h⁺ → S_O–v_O(0)", "centre": "attractive", "energy_released_eV": {"HSE06": 5.34, "DD-r²SCAN": 5.83, "HISS": 6.06, "r²SCAN": 4.51}, "barrier_on_the_curves_eV": {"HSE06": "over 2.5", "DD-r²SCAN": "over 2.5", "HISS": "over 2.5", "r²SCAN": "over 2.5"}, "Marcus's_barrier_eV": {"HSE06": "over 2.5", "DD-r²SCAN": "over 2.5", "HISS": "over 2.5", "r²SCAN": "over 2.5"}, "emitted_light_eV": {"HSE06": 4.48, "DD-r²SCAN": 4.89, "HISS": 5.11, "r²SCAN": 3.71}, "its_width_at_0_K_eV": {"HSE06": 0.46, "DD-r²SCAN": 0.47, "HISS": 0.48, "r²SCAN": 0.45}, "doubts_on_the_cross_section": "In HSE06 the capture releases over three times its relaxation energy, where one vibration gives far too little, and other routes usually take over. An attractive centre often captures much faster through its hydrogen-like states.", "direct_multiphonon_cross_section_at_300_K_cm²": {"HSE06": "under 1e-24", "DD-r²SCAN": "under 1e-24", "HISS": "under 1e-24", "r²SCAN": "under 1e-24"}, "in_HSE06": {"coupling_eV_per_u½Å": 0.016, "coupling_taken_at": "S_O–v_O(-1)", "Sommerfeld_factor_at_300_K": 15.0}}, "agreement_between_methods": {"the_level_lies": {"in the gap's upper half": "HSE06, DD-r²SCAN, HISS and r²SCAN"}, "the_lower_barrier_on_the_curves_is": {"the electron's": "HSE06, DD-r²SCAN, HISS and r²SCAN"}, "the_electron's_capture_is": {"not inverted": "HSE06, DD-r²SCAN, HISS and r²SCAN"}, "the_hole's_capture_is": {"inverted": "HSE06, DD-r²SCAN, HISS and r²SCAN"}, "range_of_λ_among_the_hybrids_as_percent_of_its_mean": 9}, "atoms_in_HSE06": {"orbital_that_takes_the_carrier": "By Löwdin's projections at x = 0.5 and one k-point, which can make like atoms differ, it has 41% on Hf2 (mostly d) and 16% on Hf6 (mostly d), and 6% on the half of the atoms that is furthest from the defect.", "bonds_and_near_distances_that_change_most_Å_from_0_to_-1": ["Hf2–Hf6 3.27 → 3.09", "Hf2–O10 2.206 → 2.367", "Hf2–Hf1 3.983 → 3.847", "O9–Hf7 2.252 → 2.137", "Hf2–O8 2.142 → 2.257", "Hf2–Hf3 3.357 → 3.244", "Hf6–O2 2.262 → 2.195", "Hf2–O9 2.085 → 2.146", "Hf1–S1 3.247 → 3.304"], "shortest_distances_between_a_vacancy's_neighbours_Å": ["Hf–Hf 3.28 → 3.27 (3.31 in the perfect crystal)", "Hf–Hf 3.36 → 3.24 (3.41 in the perfect crystal)", "Hf–Hf 3.98 → 3.85 (3.91 in the perfect crystal)"], "columns": "atom | place at x = 0, in Å from the defect's middle | move to x = 1, in Å | moments at x = 0 and 1, in μB | Bader charges likewise", "nearest_atoms": ["S1 | -0.42 1.04 -0.18 | 0.03 0.06 -0.03 | 0.00 0.04 | -1.24 -1.25", "Hf1 | -1.27 -2.10 -0.09 | 0.02 0.01 0.00 | 0.00 -0.02 | 2.45 2.46", "Hf2 | 1.83 0.38 -0.50 | -0.03 -0.16 0.01 | 0.00 0.41 | 2.35 2.01", "Hf3 | 1.17 -1.69 2.07 | 0.00 0.02 0.01 | 0.00 0.03 | 2.25 2.22", "Hf4 | -1.44 3.24 0.00 | -0.01 0.00 0.00 | 0.00 0.02 | 2.67 2.66", "O1 | -0.56 -2.71 1.79 | 0.01 0.01 0.00 | 0.00 0.00 | -1.38 -1.38", "O2 | 2.77 -0.58 1.11 | 0.06 -0.03 0.06 | 0.00 0.03 | -1.43 -1.44", "Hf5 | -0.88 0.84 -2.72 | 0.01 0.01 0.01 | 0.00 0.01 | 2.71 2.69", "O3 | -2.41 2.06 -1.73 | -0.02 0.00 -0.01 | 0.00 0.00 | -1.41 -1.41", "O4 | 0.02 -0.13 2.74 | -0.01 0.01 0.02 | 0.00 0.01 | -1.37 -1.37", "O5 | -2.02 -0.73 -1.57 | 0.01 0.00 0.01 | 0.00 0.00 | -1.41 -1.41", "O6 | -0.73 2.67 2.02 | 0.00 0.00 0.00 | 0.00 0.00 | -1.36 -1.36", "O7 | 0.90 -0.15 -2.40 | -0.02 -0.06 0.01 | 0.00 0.01 | -1.38 -1.39", "O8 | 2.28 1.93 0.90 | 0.01 -0.02 0.02 | 0.00 0.01 | -1.40 -1.41", "O9 | 3.26 -0.72 -1.54 | 0.11 0.02 -0.08 | 0.00 0.05 | -1.41 -1.43", "O10 | 2.69 2.00 -1.72 | 0.01 0.02 -0.01 | 0.00 0.01 | -1.41 -1.41", "Hf6 | 3.83 -2.17 -0.09 | -0.07 0.04 -0.01 | 0.00 0.19 | 2.76 2.63", "Hf7 | 4.26 0.92 -2.73 | -0.02 0.00 0.01 | 0.00 0.02 | 2.76 2.76"]}, "curves_in_HSE06": {"columns": "x | Q in u½Å | the cell's energy in eV above its own minimum, of S_O–v_O(0) | of S_O–v_O(-1). Brackets mark a point that the curve leaves out, as one charge's electrons are changing their state there or before it, and a dash one that wasn't obtained.", "points": ["-2.06 | -5.89 | 2.618 | –", "-1.53 | -4.37 | 1.410 | –", "-1.01 | -2.89 | 0.604 | –", "-0.49 | -1.40 | 0.141 | (0.622)", "0.00 | 0.00 | 0.000 | (0.444)", "0.25 | 0.71 | 0.036 | 0.278", "0.50 | 1.43 | 0.145 | 0.130", "0.75 | 2.14 | 0.328 | 0.034", "1.00 | 2.85 | 0.584 | 0.000", "1.51 | 4.32 | 1.344 | 0.154", "2.01 | 5.72 | 2.374 | 0.614", "2.50 | 7.12 | 3.713 | 1.410", "3.01 | 8.57 | 5.425 | 2.609"]}, "host_crystal": {"primitive_cell_Å": ["5.1136 0.0000 -0.0068", "0.0000 5.1816 0.0000", "-0.8647 0.0000 5.2237"], "supercell_matrix": [[-1, 2, -1], [1, 2, 1], [2, -1, -1]], "nearest_image_Å": 12.4, "means_over_directions_in_r²SCAN": {"optical_permittivity": 4.55, "static_permittivity": 17.6, "mean_longitudinal_optical_phonon_meV": 83}, "masses_of_one_band_and_valley_in_HSE06": {"electron": {"density_of_states": 1.6, "harmonic_mean": 1.3}, "hole": {"density_of_states": 3.1, "harmonic_mean": 2.7}}}, "notes_on_the_results": {"notes_with_values_in_HSE06_unless_they_name_another_method": ["This S_O–v_O(0) lies 0.03 eV above the lowest that was found at that charge. The level between the two charges' lowest states is at 5.37 eV from the valence band's edge.", "S_O–v_O(-1) is never the lowest charge (a negative U), by at least 0.00 eV: 0 and -2 are equal at 5.37 eV from the valence band's edge."]}, "run_times": ["HSE06 relaxation and search for lower electronic states in our DFT code, 3 runs (143 atoms): 36 to 38 s each on one H100.", "HSE06 in our DFT code: both charges' relaxations, the points of both curves, and the searches for lower electronic states (143 atoms): 226 s on one H100.", "HSE06 relaxation of the perfect supercell, and band edges in the primitive cell, in our DFT code (144 atoms): 19 s on one H200.", "HSE06 electron–phonon couplings with the band edges in our DFT code (143 atoms): 175 s on one H100.", "DD-r²SCAN in our DFT code: both charges' relaxations, the points of both curves, and the searches for lower electronic states (143 atoms): 323 s on one H100.", "DD-r²SCAN relaxation of the perfect supercell, and band edges in the primitive cell, in our DFT code (144 atoms): 17 s on one H200.", "HISS in our DFT code: both charges' relaxations, the points of both curves, and the searches for lower electronic states (143 atoms): 268 s on one H100.", "HISS relaxation of the perfect supercell, and band edges in the primitive cell, in our DFT code (144 atoms): 49 s on one H200.", "r²SCAN in our DFT code: both charges' relaxations, the points of both curves, and the searches for lower electronic states (143 atoms): 1,441 s on 32 vCPUs (AMD EPYC 9755).", "r²SCAN relaxation of the perfect supercell, and band edges in the primitive cell, in our DFT code (144 atoms): 20 s on 32 vCPUs (AMD EPYC)."]}